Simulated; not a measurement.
{"material": "amorphous Zn₅₉Sn₄₁ oxide", "family": "amorphous oxide semiconductors", "design": {"base": "Sn", "second": "Zn", "second_percent": 59, "third": null, "third_percent": 0, "fourth": null, "fourth_percent": 0}, "nominal_atomic_percent": {"O": 58.51, "Sn": 17.01, "Zn": 24.48}, "method": "One cell of this glass, which learned potentials quenched from the melt and DFT then relaxed. One cell's values scatter about the glass's. Springs kept the hot anions from pairing. So fast a quench leaves more disorder than a real glass has, and the composition may really crystallise or unmix. VASP then calculated the cells in r²SCAN+rVV10 at one k-point, without spin. A cell counts as relaxed if no force is over 0.15 eV/Å. A learned potential proposes how the ions follow a strain or a field, and directions in which it slides are pinned. That can leave one cell's modulus a fifth too high. The moduli are Voigt's averages, an upper bound. Neighbours are counted within 1.32 times the cation's usual distance to its three nearest anions, and their means are over the cations. The mean bond length averages each kind of bond's median. The formation energy is from the elements' crystals and molecules, whose runs had their own cutoff and k-meshes, with no correction. The electrons' responses are plain r²SCAN's. The spectrum is of independent electrons on a finer mesh, with the empty bands raised by HSE06's shift. Tauc's line is fitted where α is 30,000 to 200,000 per cm, and no gap is given where it ends well below the cells' lowest transitions. The index is at 633 nm, from ε∞ in a finite field, with that spectrum's dispersion.", "check_against_measurements": {"summary": "Against measurements on dense films and bulk glasses of oxides and oxynitrides, this method's mean error, and its root-mean-square error in a change, were: density 1% low and 5% (45 cases); Young's modulus 18% low and 21% (29 cases); index 1% high and 3% (34 cases); dielectric constant κ 3% low and 37% (76 cases); Tauc gap 13% low and 23% (31 cases, and 1 with no value). Over amorphous materials of all sorts, they were 1% high and 2% for 50 bond lengths, and 1% high and 13% for 53 coordination numbers. No formation energy or thermal conductivity was compared.", "properties": {"density": {"bar": "met", "least_change_taken_as_resolved": "12%"}, "Young's modulus": {"bar": "missed, with an error in a change of 21% (23% among films), against a bar of 11% and 64% for predicting no change", "least_change_taken_as_resolved": "26%"}, "refractive index": {"bar": "missed, with an error in a change of 4.1% among films, against a bar of 3.5% and 19% for predicting no change", "least_change_taken_as_resolved": "7%"}, "dielectric constant κ": {"bar": "missed, with an error in a change of 37% (45% among films), against a bar of 15% and 90% for predicting no change", "least_change_taken_as_resolved": "57%"}, "mean bond length": {"bar": "missed, with an error in a change of 2.7% among films, against a bar of 2% and 22% for predicting no change", "least_change_taken_as_resolved": "4%"}, "mean coordination number": {"bar": "missed, with an error in a change of 13% (15% among films), against a bar of 10% and 69% for predicting no change", "least_change_taken_as_resolved": "17%"}}}, "atoms_in_the_cell": {"O": 59, "Sn": 17, "Zn": 25}, "density_g_per_cm3": 6.008, "youngs_modulus_gpa": 98.707, "mean_coordination": 4.881, "mean_bond_length_angstrom": 2.019, "formation_energy_ev_per_atom": -1.646, "bulk_modulus_gpa": 111.932, "shear_modulus_gpa": 36.476, "failures": [], "structure_from_the_learned_potential": {"cubic_cell_side_angstrom": 10.841, "positions_angstrom": {"O": [[2.68, 6.78, 6.346], [4.009, 10.08, 8.954], [0.782, 7.773, 4.517], [6.612, 6.64, 9.716], [4.771, 4.923, 0.635], [3.75, 6.763, 8.779], [10.501, 0.375, 4.707], [9.682, 1.72, 1.883], [8.415, 1.562, 5.792], [1.342, 4.858, 4.845], [2.264, 10.469, 3.75], [2.046, 4.398, 10.363], [6.019, 1.515, 8.001], [8.033, 4.381, 0.736], [10.537, 3.016, 4.331], [10.362, 6.243, 6.704], [5.72, 7.584, 1.171], [3.989, 2.182, 10.387], [4.762, 0.365, 6.07], [1.844, 1.408, 8.785], [8.228, 4.23, 6.421], [4.995, 8.592, 6.877], [3.28, 7.845, 0.523], [7.938, 3.635, 3.561], [9.114, 9.091, 4.331], [6.761, 1.78, 0.567], [10.617, 9.564, 1.948], [8.491, 7.254, 1.695], [9.997, 0.328, 7.856], [6.74, 5.856, 3.312], [6.124, 9.211, 3.812], [3.911, 7.898, 3.846], [9.806, 8.723, 6.872], [10.504, 4.631, 1.847], [6.891, 9.678, 9.297], [1.024, 8.045, 8.551], [5.555, 3.283, 5.183], [10.404, 3.047, 10.194], [2.65, 2.973, 2.568], [9.191, 8.486, 10.073], [2.713, 2.1, 5.263], [1.784, 1.114, 0.993], [7.426, 6.951, 5.647], [4.195, 10.583, 1.236], [3.549, 5.252, 3.308], [3.664, 3.773, 7.501], [1.219, 10.05, 10.269], [9.646, 5.638, 9.444], [7.461, 0.621, 3.399], [7.233, 10.068, 6.418], [0.677, 6.773, 0.501], [7.62, 3.184, 9.246], [7.354, 9.795, 1.26], [9.344, 0.681, 10.382], [1.992, 9.703, 6.76], [5.157, 5.897, 5.666], [9.48, 5.744, 4.22], [0.381, 3.149, 6.934], [4.895, 1.419, 3.136]], "Sn": [[5.703, 10.292, 7.767], [8.625, 2.515, 0.187], [8.574, 5.281, 2.43], [2.956, 0.394, 10.192], [7.299, 8.227, 10.805], [9.152, 10.49, 6.075], [10.188, 4.481, 5.766], [6.146, 0.44, 1.852], [4.646, 6.645, 10.49], [8.93, 1.909, 3.803], [5.61, 7.818, 5.159], [9.348, 7.409, 5.363], [0.167, 4.943, 10.731], [2.471, 6.569, 4.386], [3.034, 0.967, 2.58], [6.835, 4.838, 5.072], [10.805, 0.276, 0.803]], "Zn": [[0.967, 3.918, 3.062], [0.827, 1.719, 5.397], [8.757, 10.192, 9.123], [7.808, 5.113, 9.699], [10.822, 2.059, 8.567], [3.252, 8.442, 7.8], [0.449, 9.567, 3.778], [7.687, 2.526, 7.349], [10.17, 7.954, 0.983], [2.21, 3.792, 6.251], [4.698, 2.274, 6.619], [2.97, 10.786, 5.567], [1.045, 7.878, 6.569], [4.206, 8.638, 2.039], [4.083, 5.695, 7.247], [2.694, 3.158, 9.053], [5.832, 2.324, 9.771], [5.137, 5.811, 2.343], [1.748, 7.979, 10.309], [0.831, 10.104, 8.265], [10.06, 7.298, 8.612], [3.296, 3.721, 0.859], [6.257, 0.135, 4.856], [7.851, 8.855, 2.908], [4.031, 3.409, 4.007]]}}, "structure_relaxed_by_dft": {"cubic_cell_side_angstrom": 10.83, "positions_angstrom": {"O": [[2.676, 6.747, 6.338], [3.999, 10.059, 8.95], [0.773, 7.751, 4.492], [6.6, 6.636, 9.694], [4.777, 4.914, 0.626], [3.737, 6.745, 8.783], [10.498, 0.366, 4.705], [9.668, 1.724, 1.877], [8.394, 1.553, 5.777], [1.336, 4.849, 4.834], [2.279, 10.435, 3.734], [2.044, 4.405, 10.349], [6.01, 1.5, 8.008], [8.039, 4.392, 0.722], [10.526, 3.006, 4.326], [10.354, 6.234, 6.7], [5.718, 7.586, 1.171], [3.976, 2.187, 10.389], [4.758, 0.354, 6.066], [1.852, 1.404, 8.76], [8.227, 4.218, 6.407], [4.983, 8.568, 6.883], [3.276, 7.834, 0.545], [7.929, 3.633, 3.549], [9.098, 9.087, 4.337], [6.744, 1.802, 0.577], [10.594, 9.568, 1.949], [8.477, 7.255, 1.691], [9.985, 0.335, 7.841], [6.738, 5.858, 3.31], [6.115, 9.203, 3.803], [3.907, 7.888, 3.862], [9.792, 8.709, 6.879], [10.495, 4.628, 1.853], [6.873, 9.66, 9.297], [1.035, 8.038, 8.544], [5.562, 3.266, 5.184], [10.402, 3.041, 10.194], [2.652, 2.962, 2.566], [9.186, 8.484, 10.061], [2.713, 2.089, 5.261], [1.776, 1.113, 0.995], [7.425, 6.947, 5.656], [4.192, 10.574, 1.226], [3.545, 5.236, 3.299], [3.673, 3.771, 7.496], [1.209, 10.047, 10.258], [9.647, 5.634, 9.428], [7.459, 0.614, 3.388], [7.221, 10.045, 6.411], [0.677, 6.767, 0.511], [7.611, 3.187, 9.228], [7.346, 9.792, 1.25], [9.312, 0.684, 10.367], [1.975, 9.692, 6.74], [5.161, 5.884, 5.655], [9.465, 5.739, 4.214], [0.393, 3.149, 6.928], [4.892, 1.413, 3.143]], "Sn": [[5.695, 10.274, 7.761], [8.61, 2.519, 0.18], [8.565, 5.283, 2.423], [2.95, 0.397, 10.181], [7.298, 8.215, 10.795], [9.139, 10.478, 6.068], [10.184, 4.475, 5.756], [6.141, 0.443, 1.844], [4.642, 6.642, 10.488], [8.92, 1.907, 3.795], [5.612, 7.814, 5.162], [9.342, 7.401, 5.357], [0.165, 4.94, 10.728], [2.466, 6.557, 4.379], [3.031, 0.961, 2.574], [6.835, 4.827, 5.064], [10.784, 0.286, 0.794]], "Zn": [[0.976, 3.902, 3.055], [0.825, 1.714, 5.403], [8.736, 10.187, 9.104], [7.802, 5.12, 9.665], [10.809, 2.067, 8.556], [3.233, 8.428, 7.81], [0.459, 9.557, 3.767], [7.671, 2.518, 7.338], [10.16, 7.956, 0.986], [2.221, 3.797, 6.241], [4.686, 2.259, 6.618], [2.968, 10.762, 5.557], [1.049, 7.858, 6.561], [4.204, 8.638, 2.065], [4.1, 5.696, 7.248], [2.689, 3.165, 9.042], [5.816, 2.34, 9.764], [5.132, 5.804, 2.345], [1.746, 7.984, 10.31], [0.824, 10.101, 8.252], [10.047, 7.3, 8.591], [3.289, 3.728, 0.862], [6.247, 0.153, 4.846], [7.853, 8.863, 2.901], [4.047, 3.391, 3.997]]}}, "run_times": ["melt and quench on the learned potential PET-MAD-S 1.6 (with VASP's single points, to correct its pressure), 6 runs (99 to 101 atoms): 2,045 to 5,163 s each on 16 vCPUs (AMD EPYC, Intel Xeon).", "r²SCAN+rVV10 relaxation in VASP, 6 runs (99 to 101 atoms): 806 to 1,760 s each on 16 vCPUs (AMD EPYC, Intel Xeon).", "r²SCAN response to a field in VASP, 4 runs (99 to 101 atoms): 1,688 to 4,333 s each on 16 vCPUs (AMD EPYC, Intel Xeon).", "r²SCAN+rVV10 force constants in VASP, 4 runs (99 to 101 atoms): 1,488 to 2,039 s each on 16 vCPUs (AMD EPYC).", "r²SCAN+rVV10 elastic constants in VASP, 6 runs (99 to 101 atoms): 2,136 to 5,857 s each on 16 vCPUs (AMD EPYC, Intel Xeon).", "HSE06 levels in VASP, 4 runs (99 to 101 atoms): 215 to 465 s each on 16 vCPUs (AMD EPYC, Intel Xeon).", "r²SCAN optical spectrum in VASP, 4 runs (99 to 101 atoms): 1,574 to 2,466 s each on 16 vCPUs (AMD EPYC)."]}